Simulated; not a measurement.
{"subject": "A step of wet etching: the Ge–S bond of GeH₂(OH)–SGeH₃, attacked in water by Br₂, as an oxidant, with 3 further water molecules", "context": "The cluster is a free molecule that stands for one site of GeS₂, with no lattice to hold it. The etchant is met in bromine water, and HBr with an oxidant. Clusters and etchants are crossed systematically, so this needn't be a workable etch, and one step's rate isn't a film's etch rate.", "cluster_smiles": "[OH][GeH2:1][S:2][GeH3]", "etchant_smiles": "[Br:3][Br:4]", "numbered_atoms": "1 is the centre, 2 leaves it, and 3 or an atom like it attacks, and parts from 4. Protons on N, O, S and halogens are free to move, so the names are of the starting forms.", "total_charge": 0, "method": {"search": "A learned potential (OrbMol-v2), with a correction for the solvent that we fitted to DFT, searched at random for the complexes, intermediates and saddles, with protons passing directly or by way of the other molecules. It kept only paths on which the named etchant breaks the named bond, though a water may bind the centre too, and which leave the cluster's other bonds whole. So an attack by another of the molecules, on another bond or on a capping group may be faster. Most of that search ran on a quicker network that we taught to copy the potential, which then refined the lowest. All structures are closed shells, so no path by way of radicals, or of the solid's own electrons and holes, was searched.", "structures_and_vibrations": "B3LYP-D4 in PySCF, in a C-PCM continuum of water with SMD's radii (but at least 2 Å for metals), then converged the lowest candidates, followed each saddle downhill to both its ends by relaxations in short steps, and gave the vibrations, by differences of its forces. Its basis is def2-SVP on H to F, and def2-TZVP on heavier atoms without the main groups' f functions, with diffuse functions on N, chalcogens and halogens. Every structure, vibration and energy here is from DFT or beyond. ", "energies": "Final energies are single points by PySCF, in the def2-TZVPD basis with density fitting, in SMD's continuum of water at 25 °C, with SMD18's radii for Br and I and at least 2 Å for each metal. Elements past Kr have def2's scalar-relativistic core potentials, and there is no other relativity, no spin–orbit coupling and no counterpoise correction. The second continuum is C-PCM, with 1.2 times the van der Waals radii (1.32 Å for H, and at least 2.4 Å for metals) and no surface tensions. The values in a vacuum are on the same structures. There most ions with two or more negative charges don't bind their last electrons, which only the basis holds in. CCSD(T) is a composite estimate of its basis limit in a vacuum, with ωB97M-V's solvation energy added: Hartree–Fock in quadruple zeta, MP2's correlation extrapolated from triple and quadruple zeta (both by PySCF), and Psi4's DLPNO-CCSD(T) less its local MP2 in triple zeta, with its normal cut-offs, but for a tight one on pairs and looser ones on triples. The bases are jun-cc-pV(n+d)Z for H, B to F and Al to Cl, cc-pwCVnZ for the d block, and aug-cc-pwCVnZ less its highest diffuse shell for the heavier p block, with core potentials from Cu on. The d block's outer cores and the heavier p block's d shells are correlated, and other cores are frozen. On 14 small reactions of ours, the local approximation was 0.014 eV (0.6% of their mean size) from canonical CCSD(T) on average, and at most 0.04 eV (3%), and bound every complex a little too weakly.", "charges_and_bond_orders": "Charges, Wiberg's bond orders (both in intrinsic atomic orbitals) and frontier levels are ωB97M-V's in SMD. Atoms are numbered by their lines in that point's own structure, and angles are in degrees.", "free_energies": "A free energy adds to each method's energy the zero-point and thermal terms of a rigid rotor and harmonic oscillator, with Grimme's free-rotor entropy for soft modes, at 1 mol/L. Each state is the lowest arrangement that was found for it, with no symmetry number or entropy of conformers, so values are for one bond. Changes of conformer and of hydrogen bonds, the moves of protons away from an intermediate's centre or within the reactants' and products' complexes, and a metal's uptake of water are all taken to be fast.", "barriers_and_rates": "The barrier is the largest rise in free energy along the path, from the separate reactants, their complex, or any intermediate that is reached before that rise's top. B3LYP-D4, with estimated thermal terms, judges which minima off the path are so reached. But where such a minimum seemed deep enough to raise the barrier, and its way in lay within about 30 kJ/mol of that top, ωB97M-V at 25 °C settles it for all methods. Every method's barrier is along the path that is lowest by ωB97M-V, which needn't be its own lowest. Rates are Eyring's, with no tunnelling or recrossing. The continuum is that of pure water at 25 °C at every temperature, which is a rough stand-in for a hot or concentrated bath, and its own entropy is counted in the energy. Bringing molecules together costs a gas's entropy here, so a barrier from the separate reactants probably grows too fast with temperature, by roughly 15 kJ/mol in 100 K, and these rates give no reliable activation energy."}, "known_errors": "These calculations missed their check against measurements, in every method. On 31 measured rates of molecules in water, ωB97M-V's barriers are 13 kJ/mol (17%) off on average, which is over a hundredfold in rate. It orders 49 of 53 clearly different pairs of molecules' rates rightly, but its differences are about as far off as the measured ones are large. Against 19 etch rates of Si, Ge and their compounds, each taken as one site's barrier, it's 27 kJ/mol (30%) off, and orders only 16 of 21 clear pairs rightly, so it doesn't predict selectivities. Its 22 activation energies are 30 kJ/mol (51%) too low on average. No molecule tested an oxidation, fluoride's attack on Si, or any bond of Si or Ge but Si–O, and nothing tested HfO₂, ZrO₂, a low-k film or any III–V compound but AlN. The products' complex is the lowest oxidised form that was found, which may lie further steps beyond the last saddle. In our own tests, three new searches in place of the one, with an earlier and less thorough way of following them up, moved 102 barriers by 4 kJ/mol (6%) on average, 13 of them by over 10, and by at most 26. Converging and vibrating the structures again in a triple-zeta basis on every atom moved 21 smaller cases' barriers by 1.2 kJ/mol (1.4%) on average, and by at most 4. The forces leave out the grid's response. Adding it, on a finer grid, moved 34 structures' free energies by 0.3 kJ/mol on average (0.4% of a typical barrier), and by at most 3.", "separate_reactants": {"about": "The zero of every level is the cluster alone at 1 mol/L, and the etchant together with its waters at 1 mol/L, each in the continuum.", "cluster": {"centre": "Ge2", "centre's_charge": 0.9, "centre's_neighbours": [{"atoms": "Ge2–S3", "group": "S(Ge), which leaves", "length_ang": 2.24, "bond_order": 0.96, "charge": -0.49, "hydrogen_bonds_accepted": 0}, {"atoms": "Ge2–O1", "group": "OH", "length_ang": 1.819, "bond_order": 0.74, "charge": -0.89, "hydrogen_bonds_accepted": 0, "angle_from_the_leaving_atom": 110}, {"atoms": "Ge2–H6", "group": "H", "length_ang": 1.531, "bond_order": 0.92, "charge": -0.09, "angle_from_the_leaving_atom": 111}, {"atoms": "Ge2–H7", "group": "H", "length_ang": 1.535, "bond_order": 0.92, "charge": -0.09, "angle_from_the_leaving_atom": 106}], "highest_filled_eV": -9.343, "lowest_empty_eV": 0.879}, "etchant_with_its_waters": {"molecules": "Br₂ + 3 H₂O", "highest_filled_eV": -10.141}}, "mechanism": "oxidation in several steps", "lowest_path_found": [{"point": "the reactants' complex", "molecules": "Ge₂H₆SO + Br₂ + 3 H₂O", "free_energy_at_25_C_kJ_per_mol": {"ωB97M-V": 30.6, "PBE0-D3(BJ)": 26.3, "r²SCAN-D4": 28.2, "LC-ωPBE-D3(BJ)": 29.5, "ωB97M-V in C-PCM": 41.1}, "energy_without_thermal_terms_by_ωB97M-V_kJ_per_mol": -34.6, "centre": "Ge2", "centre's_charge": 0.89, "centre's_neighbours": [{"atoms": "Ge2–S3", "group": "S(Ge), which leaves", "length_ang": 2.225, "bond_order": 1.0, "charge": -0.47, "hydrogen_bonds_accepted": 0}, {"atoms": "Ge2–O1", "group": "OH", "length_ang": 1.851, "bond_order": 0.67, "charge": -0.82, "hydrogen_bonds_accepted": 1, "angle_from_the_leaving_atom": 110}, {"atoms": "Ge2–H11", "group": "H", "length_ang": 1.531, "bond_order": 0.93, "charge": -0.07, "angle_from_the_leaving_atom": 108}, {"atoms": "Ge2–H12", "group": "H", "length_ang": 1.527, "bond_order": 0.92, "charge": -0.08, "angle_from_the_leaving_atom": 112}]}, {"point": "held point 1", "what": "No lower saddle was found for this part, in which S3–Br5 forms. In its place this is the structure relaxed with S3–Br5 held apart, from which DFT falls to the bonded side when it's let go.", "force_left_on_that_bond_eV_per_ang": 0.13, "free_energy_at_25_C_kJ_per_mol": {"ωB97M-V": 29.6, "PBE0-D3(BJ)": 26.5, "r²SCAN-D4": 32.7, "LC-ωPBE-D3(BJ)": 25.2, "ωB97M-V in C-PCM": 31.4}, "energy_without_thermal_terms_by_ωB97M-V_kJ_per_mol": -32.7, "note": "By ωB97M-V, with the thermal terms, it lies under a neighbouring minimum, and so is no barrier from that side.", "centre": "Ge2", "centre's_charge": 0.89, "centre's_neighbours": [{"atoms": "Ge2–S3", "group": "S(Ge), which leaves", "length_ang": 2.255, "bond_order": 0.94, "charge": -0.48, "hydrogen_bonds_accepted": 1}, {"atoms": "Ge2–O1", "group": "OH", "length_ang": 1.811, "bond_order": 0.75, "charge": -0.85, "hydrogen_bonds_accepted": 1, "angle_from_the_leaving_atom": 111}, {"atoms": "Ge2–H11", "group": "H", "length_ang": 1.534, "bond_order": 0.91, "charge": -0.1, "angle_from_the_leaving_atom": 109}, {"atoms": "Ge2–H12", "group": "H", "length_ang": 1.53, "bond_order": 0.94, "charge": -0.08, "angle_from_the_leaving_atom": 107}], "other_changing_bonds": [{"atoms": "S3–Br5", "length_ang": 4.246, "bond_order": 0}]}, {"point": "intermediate 1", "what": "an intermediate with the bond whole", "molecules": "Ge₂H₆SOBr₂ + 3 H₂O", "free_energy_at_25_C_kJ_per_mol": {"ωB97M-V": 25.1, "PBE0-D3(BJ)": -5.5, "r²SCAN-D4": -14.2, "LC-ωPBE-D3(BJ)": 30.8, "ωB97M-V in C-PCM": 33.3}, "energy_without_thermal_terms_by_ωB97M-V_kJ_per_mol": -47.3, "centre": "Ge2", "centre's_charge": 0.94, "centre's_neighbours": [{"atoms": "Ge2–S3", "group": "S(Br)(Ge), which leaves", "length_ang": 2.314, "bond_order": 0.81, "charge": -0.27, "hydrogen_bonds_accepted": 0}, {"atoms": "Ge2–O1", "group": "OH", "length_ang": 1.788, "bond_order": 0.8, "charge": -0.85, "hydrogen_bonds_accepted": 1, "angle_from_the_leaving_atom": 108}, {"atoms": "Ge2–H11", "group": "H", "length_ang": 1.529, "bond_order": 0.93, "charge": -0.06, "angle_from_the_leaving_atom": 104}, {"atoms": "Ge2–H12", "group": "H", "length_ang": 1.526, "bond_order": 0.93, "charge": -0.06, "angle_from_the_leaving_atom": 105}]}, {"point": "saddle 1", "what": "Between the two ends of its descents, Ge2–O8 forms and Ge2–S3 breaks.", "unstable_mode_per_cm": "25i", "that_mode_mostly_changes": ["Ge2–O8"], "free_energy_at_25_C_kJ_per_mol": {"ωB97M-V": 31.2, "PBE0-D3(BJ)": 5.6, "r²SCAN-D4": -4.6, "LC-ωPBE-D3(BJ)": 38.9, "ωB97M-V in C-PCM": 35.4}, "energy_without_thermal_terms_by_ωB97M-V_kJ_per_mol": -33.5, "centre": "Ge2", "centre's_charge": 0.93, "centre's_neighbours": [{"atoms": "Ge2–S3", "group": "S(Br)(Ge), which leaves", "length_ang": 2.333, "bond_order": 0.78, "charge": -0.23, "hydrogen_bonds_accepted": 0}, {"atoms": "Ge2–O1", "group": "OH", "length_ang": 1.784, "bond_order": 0.82, "charge": -0.87, "hydrogen_bonds_accepted": 0, "angle_from_the_leaving_atom": 107}, {"atoms": "Ge2–O8", "group": "OH₂", "length_ang": 3.408, "bond_order": 0, "charge": -0.84, "hydrogen_bonds_accepted": 0, "angle_from_the_leaving_atom": 168}, {"atoms": "Ge2–H11", "group": "H", "length_ang": 1.526, "bond_order": 0.93, "charge": -0.06, "angle_from_the_leaving_atom": 102}, {"atoms": "Ge2–H12", "group": "H", "length_ang": 1.525, "bond_order": 0.93, "charge": -0.06, "angle_from_the_leaving_atom": 105}]}, {"point": "intermediate 2", "what": "an intermediate with the bond broken and a new group on the centre", "molecules": "GeH₃SBr₂⁻ + GeH₅O₂⁺ + 2 H₂O", "free_energy_at_25_C_kJ_per_mol": {"ωB97M-V": -22.4, "PBE0-D3(BJ)": -31.6, "r²SCAN-D4": -36.4, "LC-ωPBE-D3(BJ)": -21.2, "ωB97M-V in C-PCM": -21.3}, "energy_without_thermal_terms_by_ωB97M-V_kJ_per_mol": -88.1, "centre": "Ge2", "centre's_charge": 1.18, "centre's_neighbours": [{"atoms": "Ge2–S3", "group": "S(Br)(Ge), which leaves", "length_ang": 4.37, "bond_order": 0, "charge": -0.26, "hydrogen_bonds_accepted": 1}, {"atoms": "Ge2–O1", "group": "OH₂", "length_ang": 1.879, "bond_order": 0.59, "charge": -0.7, "hydrogen_bonds_accepted": 0, "angle_from_the_leaving_atom": 97}, {"atoms": "Ge2–O9", "group": "OH", "length_ang": 1.794, "bond_order": 0.79, "charge": -0.82, "hydrogen_bonds_accepted": 1, "angle_from_the_leaving_atom": 44}, {"atoms": "Ge2–H11", "group": "H", "length_ang": 1.52, "bond_order": 0.93, "charge": -0.07, "angle_from_the_leaving_atom": 148}, {"atoms": "Ge2–H12", "group": "H", "length_ang": 1.52, "bond_order": 0.93, "charge": -0.06, "angle_from_the_leaving_atom": 74}]}, {"point": "saddle 2", "what": "Between the two ends of its descents, H16 moves from O1 to O7.", "unstable_mode_per_cm": "401i", "that_mode_mostly_changes": ["O7–H16", "O1–H16"], "free_energy_at_25_C_kJ_per_mol": {"ωB97M-V": -24.4, "PBE0-D3(BJ)": -35.4, "r²SCAN-D4": -41.4, "LC-ωPBE-D3(BJ)": -24.2, "ωB97M-V in C-PCM": -23.8}, "energy_without_thermal_terms_by_ωB97M-V_kJ_per_mol": -87.1, "note": "By ωB97M-V, with the thermal terms, it lies under a neighbouring minimum, and so is no barrier from that side.", "centre": "Ge2", "centre's_charge": 1.18, "centre's_neighbours": [{"atoms": "Ge2–S3", "group": "S(Br)(Ge), which leaves", "length_ang": 4.371, "bond_order": 0, "charge": -0.27, "hydrogen_bonds_accepted": 1}, {"atoms": "Ge2–O1", "group": "OH₂", "length_ang": 1.862, "bond_order": 0.63, "charge": -0.73, "hydrogen_bonds_accepted": 0, "angle_from_the_leaving_atom": 97}, {"atoms": "Ge2–O9", "group": "OH", "length_ang": 1.8, "bond_order": 0.78, "charge": -0.83, "hydrogen_bonds_accepted": 1, "angle_from_the_leaving_atom": 44}, {"atoms": "Ge2–H11", "group": "H", "length_ang": 1.521, "bond_order": 0.93, "charge": -0.07, "angle_from_the_leaving_atom": 148}, {"atoms": "Ge2–H12", "group": "H", "length_ang": 1.521, "bond_order": 0.93, "charge": -0.07, "angle_from_the_leaving_atom": 74}], "other_changing_bonds": [{"atoms": "O1–H16", "length_ang": 1.162, "bond_order": 0.47}, {"atoms": "O7–H16", "length_ang": 1.259, "bond_order": 0.37}]}, {"point": "intermediate 3", "what": "an intermediate with the bond broken and a new group on the centre", "molecules": "GeH₃SBr₂⁻ + GeH₄O₂ + H₃O⁺ + H₂O", "free_energy_at_25_C_kJ_per_mol": {"ωB97M-V": -16.7, "PBE0-D3(BJ)": -31.2, "r²SCAN-D4": -38.3, "LC-ωPBE-D3(BJ)": -15.3, "ωB97M-V in C-PCM": -14.7}, "energy_without_thermal_terms_by_ωB97M-V_kJ_per_mol": -92.4, "centre": "Ge2", "centre's_charge": 1.18, "centre's_neighbours": [{"atoms": "Ge2–S3", "group": "S(Br)(Ge), which leaves", "length_ang": 5.595, "bond_order": 0, "charge": -0.28, "hydrogen_bonds_accepted": 1}, {"atoms": "Ge2–O1", "group": "OH", "length_ang": 1.806, "bond_order": 0.76, "charge": -0.84, "hydrogen_bonds_accepted": 1, "angle_from_the_leaving_atom": 71}, {"atoms": "Ge2–O7", "group": "OH", "length_ang": 1.834, "bond_order": 0.69, "charge": -0.81, "hydrogen_bonds_accepted": 1, "angle_from_the_leaving_atom": 40}, {"atoms": "Ge2–H11", "group": "H", "length_ang": 1.523, "bond_order": 0.93, "charge": -0.09, "angle_from_the_leaving_atom": 131}, {"atoms": "Ge2–H12", "group": "H", "length_ang": 1.527, "bond_order": 0.93, "charge": -0.09, "angle_from_the_leaving_atom": 105}]}, {"point": "held point 2", "what": "No lower saddle was found for this part, in which Br5–Br6 breaks. In its place this is the structure relaxed with Br5–Br6 held apart, from which DFT falls to the bonded side when it's let go.", "force_left_on_that_bond_eV_per_ang": 0.12, "free_energy_at_25_C_kJ_per_mol": {"ωB97M-V": -21.5, "PBE0-D3(BJ)": -24.0, "r²SCAN-D4": -25.5, "LC-ωPBE-D3(BJ)": -23.2, "ωB97M-V in C-PCM": -20.0}, "energy_without_thermal_terms_by_ωB97M-V_kJ_per_mol": -94.6, "note": "By ωB97M-V, with the thermal terms, it lies under a neighbouring minimum, and so is no barrier from that side.", "centre": "Ge2", "centre's_charge": 1.18, "centre's_neighbours": [{"atoms": "Ge2–S3", "group": "S(Br)(Ge), which leaves", "length_ang": 5.794, "bond_order": 0, "charge": -0.2, "hydrogen_bonds_accepted": 1}, {"atoms": "Ge2–O1", "group": "OH", "length_ang": 1.822, "bond_order": 0.71, "charge": -0.82, "hydrogen_bonds_accepted": 1, "angle_from_the_leaving_atom": 72}, {"atoms": "Ge2–O7", "group": "OH", "length_ang": 1.817, "bond_order": 0.73, "charge": -0.83, "hydrogen_bonds_accepted": 1, "angle_from_the_leaving_atom": 37}, {"atoms": "Ge2–H11", "group": "H", "length_ang": 1.523, "bond_order": 0.93, "charge": -0.09, "angle_from_the_leaving_atom": 125}, {"atoms": "Ge2–H12", "group": "H", "length_ang": 1.526, "bond_order": 0.93, "charge": -0.09, "angle_from_the_leaving_atom": 111}], "other_changing_bonds": [{"atoms": "Br5–Br6", "length_ang": 3.996, "bond_order": 0}]}, {"point": "the products' complex", "molecules": "GeH₃SBr₂⁻ + GeH₅O₂⁺ + 2 H₂O", "free_energy_at_25_C_kJ_per_mol": {"ωB97M-V": -32.7, "PBE0-D3(BJ)": -43.5, "r²SCAN-D4": -50.5, "LC-ωPBE-D3(BJ)": -26.0, "ωB97M-V in C-PCM": -27.6}, "energy_without_thermal_terms_by_ωB97M-V_kJ_per_mol": -100.0, "centre": "Ge2", "centre's_charge": 1.2, "centre's_neighbours": [{"atoms": "Ge2–S3", "group": "S(Br)(Br)(Ge), which leaves", "length_ang": 4.167, "bond_order": 0, "charge": -0.14, "hydrogen_bonds_accepted": 1}, {"atoms": "Ge2–O1", "group": "OH", "length_ang": 1.783, "bond_order": 0.82, "charge": -0.87, "hydrogen_bonds_accepted": 0}, {"atoms": "Ge2–O8", "group": "OH₂", "length_ang": 1.891, "bond_order": 0.58, "charge": -0.7, "hydrogen_bonds_accepted": 0}, {"atoms": "Ge2–H11", "group": "H", "length_ang": 1.524, "bond_order": 0.92, "charge": -0.08}, {"atoms": "Ge2–H12", "group": "H", "length_ang": 1.519, "bond_order": 0.94, "charge": -0.07}]}], "barrier": {"at_25_C_kJ_per_mol": {"ωB97M-V": 31.2, "PBE0-D3(BJ)": 26.5, "r²SCAN-D4": 32.7, "LC-ωPBE-D3(BJ)": 38.9, "ωB97M-V in C-PCM": 41.1}, "range_over_the_methods_kJ_per_mol": 14.6, "that_range_as_percent_of_ωB97M-V's_barrier": 47, "by_ωB97M-V_it_runs": "from the separate reactants to saddle 1", "its_parts_by_ωB97M-V_kJ_per_mol": {"energy_in_a_vacuum": -49.2, "the_continuum": 15.7, "zero_point_energy": 6.4, "thermal_enthalpy": -0.1, "minus_T_times_entropy": 58.4}, "the_same_rise_by_the_structures'_B3LYP-D4_kJ_per_mol": -3.9}, "rates": [{"celsius": 25, "barrier_by_ωB97M-V_kJ_per_mol": 31.2, "log10_of_the_rate_per_second_with_1_mol_per_L_of_etchant": {"ωB97M-V": 7.3, "PBE0-D3(BJ)": 8.1, "r²SCAN-D4": 7.1, "LC-ωPBE-D3(BJ)": 6.0, "ωB97M-V in C-PCM": 5.6}, "log10_of_the_dilute_rate_constant_from_the_separate_reactants_by_ωB97M-V_L_per_mol_s": 7.3}, {"celsius": 80, "barrier_by_ωB97M-V_kJ_per_mol": 42.4, "log10_of_the_rate_per_second_with_1_mol_per_L_of_etchant": {"ωB97M-V": 6.6, "PBE0-D3(BJ)": 7.3, "r²SCAN-D4": 6.4, "LC-ωPBE-D3(BJ)": 5.5, "ωB97M-V in C-PCM": 5.2}}], "another_path": {"mechanism": "oxidation in several steps", "points": ["the reactants' complex", "held point 1", "intermediate 1", "saddle 1", "intermediate 2", {"point": "saddle 3", "what": "Between the two ends of its descents, Br5–Br6 breaks, H17 moves from O7 to O8 and H20 moves from O9 to O7.", "unstable_mode_per_cm": "292i", "that_mode_mostly_changes": ["O7–H20", "O9–H20"], "free_energy_at_25_C_kJ_per_mol": {"ωB97M-V": -11.1, "PBE0-D3(BJ)": -18.7, "r²SCAN-D4": -26.2, "LC-ωPBE-D3(BJ)": -7.3, "ωB97M-V in C-PCM": -7.3}, "energy_without_thermal_terms_by_ωB97M-V_kJ_per_mol": -76.8, "centre": "Ge2", "centre's_charge": 1.15, "centre's_neighbours": [{"atoms": "Ge2–S3", "group": "S(Br)(Ge), which leaves", "length_ang": 3.296, "bond_order": 0.1, "charge": -0.26, "hydrogen_bonds_accepted": 0}, {"atoms": "Ge2–O1", "group": "OH", "length_ang": 1.8, "bond_order": 0.76, "charge": -0.83, "hydrogen_bonds_accepted": 1, "angle_from_the_leaving_atom": 85}, {"atoms": "Ge2–O9", "group": "OH₂", "length_ang": 1.897, "bond_order": 0.58, "charge": -0.71, "hydrogen_bonds_accepted": 0, "angle_from_the_leaving_atom": 167}, {"atoms": "Ge2–H11", "group": "H", "length_ang": 1.521, "bond_order": 0.93, "charge": -0.06, "angle_from_the_leaving_atom": 85}, {"atoms": "Ge2–H12", "group": "H", "length_ang": 1.517, "bond_order": 0.92, "charge": -0.07, "angle_from_the_leaving_atom": 69}], "other_changing_bonds": [{"atoms": "Br5–Br6", "length_ang": 3.047, "bond_order": 0.1}, {"atoms": "O7–H20", "length_ang": 1.288, "bond_order": 0.35}, {"atoms": "O8–H17", "length_ang": 1.625, "bond_order": 0.15}, {"atoms": "O9–H20", "length_ang": 1.144, "bond_order": 0.49}]}, "the products' complex"], "barrier_at_25_C_kJ_per_mol": {"ωB97M-V": 31.2, "PBE0-D3(BJ)": 26.5, "r²SCAN-D4": 32.7, "LC-ωPBE-D3(BJ)": 38.9, "ωB97M-V in C-PCM": 41.1}}, "net_reaction": {"about": "That bond's reaction with the neutral reagent, between separate molecules in the continuum with no explicit water, each at 1 mol/L but for water, which is pure. The path's own products may differ from these, as by taking up water. Against eight measured equilibria, ωB97M-V's net reactions are 28 kJ/mol (109%) too favourable for the four in which HF replaces a borate's OH, and 6 (47%) off on average for the rest.", "smiles": "BrBr + [OH][GeH2][S][GeH3] >> [GeH3][S]Br + [OH][GeH2][Br]", "free_energy_at_25_C_kJ_per_mol": {"ωB97M-V": -74.7, "PBE0-D3(BJ)": -72.3, "r²SCAN-D4": -74.1, "LC-ωPBE-D3(BJ)": -71.2, "CCSD(T)": -70.8, "ωB97M-V in C-PCM": -68.7}, "energy_without_thermal_terms_by_ωB97M-V_kJ_per_mol": -69.3}, "other_saddles_or_held_points": {"about": "These are the structures' own B3LYP-D4 energies, with no thermal terms, above the reactants' complex. None is on the paths above.", "list": [{"between": ["intermediate 3", "an adduct"], "is_a_saddle": true, "energy_kJ_per_mol": -33.9, "changing_bonds_ang": ["Ge–S 3.09", "O–H 1.21", "O–H 1.21"]}, {"between": ["the products' complex", "intermediate 1"], "is_a_saddle": true, "energy_kJ_per_mol": -12.0, "changing_bonds_ang": ["Ge–S 2.41", "Ge–O 2.56", "Br–Br 2.68"]}, {"between": ["intermediate 1", "an adduct"], "is_a_saddle": true, "energy_kJ_per_mol": -10.7, "changing_bonds_ang": ["Ge–O 3.00"]}]}, "starts_in_the_search": 9195, "doubts": ["Some of these results are doubtful; see the notes after them."], "series": ["GeH₂(OH) bound to a chalcogen, in which what changes is the group that leaves", "GeH₂(OH)–SGeH₃ with each etchant"], "structures_ang": {"the separate cluster": ["O 0.272 1.659 -1.453", "Ge -0.285 -0.071 -1.526", "S -1.399 -0.600 0.344", "Ge 0.287 -0.546 1.859", "H -0.475 2.279 -1.447", "H 1.030 -0.848 -1.632", "H -1.279 -0.241 -2.683", "H 1.460 -1.374 1.311", "H 0.705 0.913 2.102", "H -0.317 -1.172 3.124"], "the reactants' complex": ["O -0.039 2.226 -0.131", "Ge -0.639 1.579 -1.758", "S 1.041 0.609 -2.848", "Ge 0.985 -1.513 -2.035", "Br 1.934 1.102 1.039", "Br 3.748 0.046 2.164", "O -1.745 1.472 1.912", "O -1.642 -1.186 1.163", "O 0.620 -2.611 1.868", "H 0.249 3.152 -0.197", "H -1.076 2.810 -2.556", "H -1.709 0.565 -1.358", "H 1.479 -2.380 -3.203", "H -0.466 -1.833 -1.652", "H 1.931 -1.612 -0.830", "H -1.322 1.648 2.767", "H -1.133 1.849 1.239", "H -1.675 -0.244 1.464", "H -1.611 -1.130 0.196", "H -0.171 -2.075 1.621", "H 1.239 -2.474 1.135"], "held point 1": ["O -0.583 -1.975 0.112", "Ge -1.544 -0.453 0.317", "S -0.512 1.279 -0.693", "Ge 0.791 2.084 0.989", "Br -3.309 3.532 1.572", "Br -4.755 4.731 2.970", "O 2.076 -1.675 0.706", "O 2.062 -0.660 -1.884", "O 0.176 -2.620 -2.443", "H 1.453 0.073 -1.679", "H -1.684 -0.142 1.813", "H -2.839 -0.720 -0.454", "H 2.124 1.323 0.995", "H 0.994 3.565 0.638", "H 0.024 1.898 2.306", "H 2.231 -0.937 1.316", "H -0.212 -2.429 -1.552", "H 2.209 -1.287 -0.193", "H 1.456 -1.365 -2.216", "H 0.341 -1.884 0.459", "H -0.500 -2.338 -3.078"], "intermediate 1": ["O -0.162 -1.219 -1.131", "Ge -1.331 -2.069 -0.077", "S -1.252 -1.103 2.024", "Ge 0.949 -1.520 2.633", "Br -1.122 3.874 0.799", "Br -1.199 1.338 1.415", "O 0.830 2.504 -1.731", "O -1.164 0.817 -2.567", "O 2.043 0.331 -0.528", "H 0.410 3.029 -1.025", "H -2.766 -1.825 -0.544", "H -0.832 -3.496 0.130", "H 1.625 -0.148 2.621", "H 0.815 -2.131 4.030", "H 1.489 -2.491 1.581", "H 1.325 1.791 -1.256", "H -0.496 1.505 -2.312", "H -2.005 1.139 -2.210", "H -0.593 -0.486 -1.657", "H 1.289 -0.298 -0.622", "H 2.147 0.459 0.426"], "saddle 1": ["O -0.805 -0.159 -0.767", "Ge -1.324 0.164 0.909", "S -0.777 2.384 1.377", "Ge -1.662 3.503 -0.449", "Br 1.588 2.161 0.664", "Br 4.056 1.684 -0.173", "O 1.250 -2.801 0.917", "O -1.451 -3.197 0.362", "O 1.858 -0.916 -1.037", "H 0.151 -0.391 -0.849", "H -0.502 -0.587 1.952", "H -2.848 0.108 0.935", "H -3.174 3.324 -0.289", "H -1.170 4.933 -0.221", "H -1.074 2.829 -1.688", "H 1.792 -3.591 0.770", "H 1.551 -2.156 0.236", "H -0.492 -3.073 0.554", "H -1.601 -2.667 -0.435", "H 2.558 -0.256 -0.866", "H 2.074 -1.296 -1.904"], "intermediate 2": ["O -0.961 -0.870 -1.699", "Ge -0.042 -1.735 -0.306", "S 1.857 1.830 1.361", "Ge 3.692 0.488 1.460", "Br 1.434 1.696 -0.893", "Br 0.523 1.030 -3.751", "O -3.171 0.099 -1.182", "O -2.779 0.379 1.434", "O -0.265 -0.717 1.154", "H -0.451 -0.276 -2.334", "H -0.874 -2.985 -0.076", "H 1.399 -1.773 -0.789", "H 3.290 -0.889 0.917", "H 4.028 0.461 2.958", "H 4.796 1.140 0.616", "H -1.932 -0.432 -1.497", "H -3.113 0.294 -0.201", "H -3.282 0.958 -1.621", "H -1.858 0.022 1.421", "H 0.407 -0.013 1.280", "H -2.695 1.292 1.747"], "saddle 2": ["O -0.981 -0.880 -1.687", "Ge -0.052 -1.737 -0.319", "S 1.843 1.827 1.358", "Ge 3.686 0.498 1.457", "Br 1.420 1.689 -0.897", "Br 0.530 1.028 -3.758", "O -3.128 0.114 -1.175", "O -2.774 0.370 1.404", "O -0.271 -0.732 1.158", "H -0.462 -0.297 -2.315", "H -0.863 -3.001 -0.077", "H 1.396 -1.775 -0.782", "H 3.296 -0.882 0.910", "H 4.022 0.468 2.955", "H 4.787 1.159 0.616", "H -2.012 -0.391 -1.466", "H -3.077 0.300 -0.182", "H -3.212 0.976 -1.616", "H -1.853 0.008 1.410", "H 0.398 -0.026 1.283", "H -2.694 1.282 1.724"], "intermediate 3": ["O 1.408 2.172 -0.033", "Ge 2.340 0.883 0.821", "S -2.403 -1.311 -1.176", "Ge -1.222 -3.238 -0.939", "Br -0.791 -0.021 -2.213", "Br 1.370 1.798 -3.285", "O 1.173 -0.488 1.175", "O -1.285 0.083 1.517", "O -1.077 2.505 0.943", "H 1.397 2.055 -1.016", "H 2.676 1.457 2.191", "H 3.435 0.332 -0.089", "H 0.050 -2.923 -0.138", "H -2.180 -4.166 -0.177", "H -0.892 -3.754 -2.346", "H 1.199 -1.187 0.500", "H -0.171 2.476 0.528", "H -1.683 2.788 0.240", "H -1.764 -0.389 0.787", "H -0.289 -0.191 1.429", "H -1.289 1.118 1.280"], "held point 2": ["O 1.457 2.143 0.067", "Ge 2.369 0.781 0.861", "S -2.605 -1.359 -1.199", "Ge -1.443 -3.302 -0.878", "Br -1.024 -0.143 -2.238", "Br 1.997 2.333 -3.083", "O 1.219 -0.619 0.992", "O -1.327 0.104 1.562", "O -0.914 2.452 0.826", "H 1.590 2.186 -0.922", "H 2.598 1.223 2.300", "H 3.544 0.404 -0.038", "H -0.206 -2.965 -0.040", "H -2.470 -4.164 -0.131", "H -1.085 -3.846 -2.266", "H 1.188 -1.157 0.184", "H 0.070 2.375 0.461", "H -1.493 2.704 0.085", "H -1.883 -0.367 0.911", "H -0.407 -0.247 1.412", "H -1.175 1.467 1.135"], "the products' complex": ["O 1.468 -1.090 -0.625", "Ge 2.168 -0.942 1.008", "S -1.760 -1.235 -0.352", "Ge -2.079 -1.141 -2.620", "Br -1.578 -3.592 -0.117", "Br -1.934 1.586 -0.506", "O -0.738 0.853 2.538", "O 1.634 0.776 1.591", "O 1.279 2.487 -0.273", "H 0.485 -1.137 -0.595", "H 1.517 -1.852 2.042", "H 3.676 -0.845 0.851", "H -0.916 -0.337 -3.218", "H -3.433 -0.463 -2.868", "H -2.073 -2.598 -3.102", "H -1.243 1.137 1.744", "H -0.877 1.554 3.195", "H 1.581 1.478 0.835", "H 0.706 0.799 2.042", "H 0.340 2.287 -0.491", "H 1.776 2.278 -1.081"], "saddle 3": ["O 0.253 -0.254 1.042", "Ge -0.366 -1.558 -0.033", "S 2.118 -0.721 -2.031", "Ge 3.867 -0.287 -0.655", "Br 1.103 1.349 -2.050", "Br -0.561 3.891 -1.813", "O -3.339 0.241 0.832", "O -1.361 1.969 0.814", "O -2.039 -1.811 0.826", "H 1.210 -0.283 1.203", "H 0.379 -2.872 0.140", "H -0.888 -1.029 -1.356", "H 3.316 0.147 0.713", "H 4.712 0.822 -1.297", "H 4.612 -1.628 -0.580", "H -3.884 0.295 0.029", "H -2.645 0.974 0.760", "H -0.642 1.298 0.872", "H -1.159 2.512 0.020", "H -2.688 -0.870 0.841", "H -1.998 -2.186 1.724"]}, "notes_on_the_results": {"doubts": ["For saddle 1: the surface is so flat that the vibrations don't confirm it as a saddle.", "The structures' own method gives a barrier 35 kJ/mol lower, so ωB97M-V's own saddle may lie elsewhere."]}, "run_times": ["search by a learned potential (OrbMol-v2) plus a model of solvation, 2 runs (11 to 21 atoms): 252 to 1,056 s each on 16 vCPUs (AMD EPYC, Intel Xeon).", "convergence of saddles, with the descents to their ends, by B3LYP-D4 in C-PCM water, in PySCF, 8 runs (21 atoms): 585 to 2,354 s each on 8 vCPUs (AMD EPYC).", "relaxation of the lowest candidates by B3LYP-D4 in C-PCM water, in PySCF, 7 runs (21 atoms): 121 to 1,772 s each on 8 vCPUs (AMD EPYC).", "vibrations by B3LYP-D4 in C-PCM water, in PySCF, 10 runs (21 atoms): 678 to 1,182 s each on 16 vCPUs (AMD EPYC, Intel Xeon).", "def2-TZVPD single points in PySCF, in four functionals in SMD water, and in ωB97M-V also in C-PCM and a vacuum, 21 runs (2 to 21 atoms): 29 to 1,140 s each on 4 vCPUs (AMD EPYC, Intel Xeon).", "search by a learned potential (OrbMol-v2) plus a model of solvation, 4 runs (2 to 10 atoms): 12 to 261 s each on 4 vCPUs (AMD EPYC, Intel Xeon).", "relaxation of the lowest candidates by B3LYP-D4 in C-PCM water, in PySCF, 5 runs (2 to 11 atoms): 15 to 268 s each on 4 vCPUs (AMD EPYC, Intel Xeon).", "vibrations by B3LYP-D4 in C-PCM water, in PySCF, 5 runs (2 to 11 atoms): 10 to 253 s each on 4 vCPUs (AMD EPYC, Intel Xeon)."]}